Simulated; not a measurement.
{"material": "A free film of β (C2/m) Ga2O3 with (010) faces, 10 layers of cations thick, at its crystal's own lattice, with 2 × (H2O taken up) on each face of the cell", "series": ["A free film of β (C2/m) Ga2O3 with (010) faces, 10 layers of cations thick, at its crystal's own lattice, with both faces ended alike. What changes is the ending.", "A free film of β (C2/m) Ga2O3 with (010) faces, 10 layers of cations thick, at its crystal's own lattice, with n × (H2O taken up) on each face of the cell. What changes is the number n."], "method": "Plane-wave PAW DFT in VASP 6.6.1, with static nuclei and a 600 eV cutoff, on a neutral periodic film of Ga40O64H8 with 14 Å of vacuum and a dipole correction. It was cut from the crystal's r²SCAN+rVV10 structure (indexed on a cell of 12.246, 3.042 and 5.813 Å at 90.0°, 103.8° and 90.0°), with a face of 5.813 × 12.242 Å at 76.3°. Energies are on a 3×1 k-mesh that is shifted off Γ. There is no vibrational energy, substrate or electrode. The learned potential PET-MAD, with an electrostatic term of ours, relaxed 1761 arrangements of a face on 4 cuts of the crystal, with the inside held, and then 112 whole films. With its steps, r²SCAN+rVV10 relaxed 8 structures, and this is the lowest that keeps the phase. The others ended +0.14, +0.23, +0.26, +0.27, +0.35, +0.37 and +0.44 eV from it. No larger cell was searched, and no other phase unless the film fell into it. Every atom was free, with no symmetry. The other functionals' values are single points on that structure and on its crystal's. By our own marks, a film keeps its phase if at most a twentieth of its middle layers' bonds break, as few are new, and as vectors they lie within 0.35 Å of the crystal's on average. A bond that moves by over 1.2 Å counts as broken.", "known_errors": ["r²SCAN+rVV10's adsorption energies of water, with no vibrations, against 10 heats measured on oxides' powders: 39% off on average (our mark is 25%), and 10 are too large in size; the changes between them are 59% off (mark 50%), and 26 of 33 go the right way. This missed our marks.", "r²SCAN+rVV10's adsorption energies of water and ammonia, with no vibrations, against 6 from thermal desorption off single faces of TiO2 and MgO: 24% off on average (our mark is 25%), and 5 are too large in size; the changes between them are 40% off (mark 50%), and 6 of 6 go the right way. This met our marks.", "r²SCAN+rVV10's surface energies with water, against 7 measured on powders: 62% off on average (our mark is 25%), and 0 are too large in size; the changes between them are 92% off (mark 50%), and 13 of 17 go the right way. This missed our marks.", "The crystals' ionisation energies in HSE06, one-shot or self-consistent, against 9 from photoemission on oxides and GaN: 7% off on average (our mark is 10%), and 3 are too large in size; the changes between them are 71% off (mark 50%), and 24 of 27 go the right way. This missed our marks.", "A search with twice the effort, from another seed, found a lower form, by over 0.02 J/m², in 3 of 34 films with an ending or moved ions that keep their phase. The largest gain was 0.09 J/m², or 8% of their mean surface energy.", "The records give the forms so found, but a film with no such start may have missed as much.", "With hydrogen on the faces, the levels depend on which of several nearly tied arrangements is lowest. In 33 of our first 94 watered films with several forms, those within 0.1 eV of each other differed by over 0.5 eV in the vacuum's step, and by up to 1.9 eV, or 30% of an ionisation energy.", "In PBEsol, Quantum ESPRESSO's energies for each area differ from VASP's by 1.1% on average, in 82 of our bare films.", "On average over the 11 of our bare Ga2O3 films that had both, one-shot HSE06 differs from self-consistent HSE06 by 0.3% in the energy for each area, +0.09 eV (+1.2%) in the ionisation energy and +0.02 eV (+0.5%) in the gap."], "thickness_at_the_crystal's_density_nm": 1.52, "r²SCAN+rVV10_phase": "Of the 120 bonds that its middle has as cut, it has broken 0, and it has made 0 new. As vectors they lie 0.05 Å from the crystal's. The coordination there is 4.9. So it keeps its phase.", "energies": {"about": "The film's energy over that of its crystal and the gases, for the area of its two faces, so it's their mean. The cell takes up 4 H2O, as free molecules at 0 K.", "surface_energy_J_per_m2": {"r²SCAN+rVV10": 0.878, "r²SCAN": 0.715, "PBEsol": 0.609, "LDA": 0.655, "spread_as_percent_of_the_main_value": 31}, "the_compound's_usual_phase": "β (C2/m)", "the_film's_energy_over_that_phase's_crystal_and_the_gases_meV_per_cation": {"r²SCAN+rVV10": 189.5, "r²SCAN": 154.3, "PBEsol": 131.4, "LDA": 141.3}, "coverage": "2.89 × (H2O taken up) per nm²", "energy_of_the_change_from_the_bare_film_eV": {"for": "each (H2O taken up)", "r²SCAN+rVV10": -1.948, "r²SCAN": -1.753, "PBEsol": -1.624, "LDA": -2.079, "methods_agree_on_the_sign": "yes"}}, "r²SCAN+rVV10_stress": {"about": "The film's stress beyond its crystal's, as the mean of its two faces. It's positive where a face would shrink, and x is along the cell's first axis.", "surface_stress_N_per_m": {"xx": -0.29, "yy": 1.42, "xy": -0.53}}, "levels_eV": {"the_top's_vacuum_over_the_bottom's": {"r²SCAN+rVV10": 0.0, "r²SCAN": 0.0, "PBEsol": 0.0, "LDA": 0.0}}, "r²SCAN+rVV10_structure": {"about": "Coordinations are Hoppe's effective ones, with their weighted bond lengths. An anion's charge is Bader's, with its hydrogens'. A face's anions are those down to 1.2 Å under its outer layer of cations.", "space_group_within_0.05_A": "P-1", "its_cut_leaves_two_like_faces": true, "the_crystal": {"coordination": 4.9, "bond_A": 1.931, "bader_charge_e": 1.95, "anions": ["4 O on 3 cations at 1.89 Å, -1.30 e", "2 O on 4 cations at 2.01 Å, -1.30 e"]}, "layers_of_cations_from_the_top": {"coordination": [3.9, 4.9, 4.8, 4.9, 4.9, 4.9, 4.9, 4.8, 4.9, 3.9], "bond_A": [1.858, 1.941, 1.927, 1.93, 1.929, 1.929, 1.93, 1.927, 1.942, 1.858], "bader_charge_e": [1.89, 1.95, 1.95, 1.96, 1.96, 1.96, 1.96, 1.95, 1.95, 1.89]}, "spacings_between_them_A": [1.351, 1.604, 1.486, 1.546, 1.5, 1.546, 1.486, 1.604, 1.351], "their_changes_from_the_crystal's_percent": [-11.2, 5.4, -2.3, 1.6, -1.4, 1.6, -2.3, 5.4, -11.2], "each_face's_anions_and_any_foreign_ones_inside": {"top": ["2 O on 2 cations at 1.80 Å, -1.21 e", "2 O on 3 cations at 1.94 Å, -1.27 e", "2 OH on 1 cation at 1.82 Å, -0.65 e", "2 OH on 2 cations at 1.94 Å, -0.64 e"], "bottom": ["2 O on 2 cations at 1.80 Å, -1.21 e", "2 O on 3 cations at 1.94 Å, -1.27 e", "2 OH on 1 cation at 1.82 Å, -0.65 e", "2 OH on 2 cations at 1.94 Å, -0.64 e"]}, "cell_A": [[5.813, 0.0, 0.0], [2.898, 11.894, 0.0], [0.0, 0.0, 31.9]], "fractional_positions": {"H": "0.6323 0.4879 0.7800; 0.1122 0.4932 0.7766; 0.5487 0.6383 0.7386; 0.4460 0.3686 0.7383; 0.0536 0.1314 0.2617; 0.9510 0.8616 0.2614; 0.3877 0.0067 0.2234; 0.8674 0.0119 0.2200", "O": "0.7705 0.4954 0.7644; 0.2580 0.5014 0.7636; 0.7517 0.9927 0.7166; 0.2487 0.0072 0.7166; 0.5579 0.3328 0.7163; 0.4386 0.6677 0.7158; 0.8927 0.6922 0.7146; 0.1063 0.3077 0.7144; 0.7663 0.4963 0.6705; 0.2356 0.5038 0.6703; 0.6011 0.8274 0.6643; 0.3992 0.1725 0.6643; 0.9255 0.1663 0.6623; 0.0745 0.8336 0.6623; 0.5477 0.3418 0.6208; 0.4527 0.6582 0.6207; 0.1071 0.3274 0.6197; 0.8931 0.6725 0.6197; 0.2587 0.9990 0.6186; 0.7414 0.0009 0.6186; 0.7621 0.4956 0.5725; 0.2380 0.5043 0.5725; 0.3876 0.1747 0.5710; 0.6124 0.8253 0.5710; 0.9375 0.1672 0.5693; 0.0625 0.8327 0.5693; 0.5556 0.3357 0.5248; 0.4442 0.6642 0.5248; 0.1108 0.3271 0.5239; 0.8891 0.6728 0.5239; 0.2603 0.9963 0.5235; 0.7395 0.0036 0.5235; 0.7602 0.4962 0.4765; 0.2394 0.5036 0.4765; 0.6106 0.8271 0.4761; 0.3889 0.1728 0.4761; 0.0554 0.8357 0.4752; 0.9441 0.1641 0.4752; 0.4371 0.6672 0.4307; 0.5621 0.3327 0.4307; 0.8873 0.6746 0.4290; 0.1120 0.3252 0.4290; 0.2616 0.9956 0.4275; 0.7376 0.0042 0.4275; 0.7582 0.4990 0.3814; 0.2409 0.5009 0.3814; 0.6066 0.8274 0.3803; 0.3926 0.1724 0.3803; 0.0470 0.8416 0.3793; 0.9519 0.1581 0.3792; 0.4250 0.6663 0.3377; 0.5740 0.3336 0.3377; 0.1003 0.3274 0.3357; 0.8984 0.6725 0.3357; 0.2641 0.9960 0.3297; 0.7333 0.0036 0.3295; 0.3934 0.1922 0.2856; 0.6070 0.8076 0.2854; 0.0610 0.8322 0.2842; 0.9417 0.1671 0.2837; 0.2508 0.4927 0.2834; 0.7478 0.5072 0.2834; 0.2418 0.9985 0.2364; 0.7293 0.0044 0.2356", "Ga": "0.1874 0.5942 0.7184; 0.8107 0.4049 0.7182; 0.8410 0.8464 0.7040; 0.1595 0.1534 0.7040; 0.7074 0.0793 0.6697; 0.2928 0.9205 0.6697; 0.3381 0.3402 0.6680; 0.6617 0.6598 0.6679; 0.7929 0.4124 0.6214; 0.2074 0.5876 0.6213; 0.1490 0.1598 0.6157; 0.8510 0.8401 0.6157; 0.3443 0.3425 0.5723; 0.6559 0.6574 0.5723; 0.2984 0.9097 0.5716; 0.7015 0.0902 0.5716; 0.7963 0.4095 0.5245; 0.2036 0.5904 0.5245; 0.8448 0.8412 0.5226; 0.1549 0.1587 0.5225; 0.3448 0.3411 0.4775; 0.6549 0.6587 0.4775; 0.2961 0.9095 0.4755; 0.7034 0.0904 0.4755; 0.7982 0.4096 0.4284; 0.2012 0.5902 0.4284; 0.8437 0.8425 0.4277; 0.1554 0.1574 0.4277; 0.6486 0.6597 0.3843; 0.3505 0.3401 0.3843; 0.2923 0.9122 0.3787; 0.7067 0.0874 0.3786; 0.8380 0.8400 0.3321; 0.1615 0.1597 0.3320; 0.7921 0.4206 0.3303; 0.2068 0.5794 0.3303; 0.3400 0.3465 0.2960; 0.6585 0.6534 0.2960; 0.6889 0.0949 0.2818; 0.3123 0.9057 0.2816"}}, "run_times": ["a crystal's r²SCAN+rVV10 relaxation in VASP, with steps from PET-MAD (10 atoms): 616 s on 16 vCPUs (AMD EPYC).", "a search of the faces with the learned potential PET-MAD, 12 runs (100 to 112 atoms): 266 to 1,573 s each on 16 vCPUs (AMD EPYC, Intel Xeon).", "a film's r²SCAN+rVV10 relaxation in VASP, with steps from PET-MAD, 17 runs (100 to 112 atoms): 1,087 to 3,191 s each on 32 vCPUs (AMD EPYC, Intel Xeon).", "relaxations with the learned potential PET-MAD, 6 runs (100 to 112 atoms): 37 to 71 s each on 8 vCPUs (AMD EPYC, Intel Xeon).", "a film's single points in VASP, in r²SCAN+rVV10, r²SCAN, PBEsol and the LDA, with Bader's charges by critic2, 2 runs (100 to 112 atoms): 3,242 to 4,098 s each on 32 vCPUs (AMD EPYC, Intel Xeon).", "a crystal's single points in VASP, in r²SCAN+rVV10, r²SCAN, PBEsol and the LDA, with Bader's charges by critic2 (10 atoms): 716 s on 8 vCPUs (AMD EPYC).", "a crystal's single points in VASP, in r²SCAN+rVV10, r²SCAN, PBEsol and the LDA, with Bader's charges by critic2 (10 atoms): 281 s on 16 vCPUs (Intel Xeon).", "a molecule's r²SCAN+rVV10 relaxation in VASP, and its single points in the other functionals (3 atoms): 457 s on 16 vCPUs (AMD EPYC).", "a crystal's one-shot HSE06 single point in VASP, after one in r²SCAN+rVV10, 2 runs (10 atoms): 464 to 1,780 s each on 16 vCPUs (AMD EPYC)."]}